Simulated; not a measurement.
{"formula": "SrZn4Sn3", "space_group": "P4/mmm", "property": "relaxed structure and formation energy", "method": {"name": "r²SCAN", "program": "dft", "known_error": "On alloys and other crystals with few anions or none in our tests, it missed measured formation enthalpies by 0.05 eV per atom and volumes by 1.5% on average. Its competing phases and elements may have used any of our builds. Put on one zero, their energies agreed within 0.13 meV per atom in nine of ten, but about one magnetic run in fifty ended in another state."}, "notes": ["A learned potential took the relaxation's first steps, and DFT finished it. No distortion of lower symmetry was looked for, except any that an order of spins or orbitals brings, so the crystal may be unstable against one.", "The values with spin–orbit coupling rest on a further run, with no atom moved. All the others leave it out.", "The hull is built from a list of measured and predicted phases of these elements, in the same method. Most of those were relaxed by a learned potential and then loosely by DFT, which in a few left the potential's cell as it was.", "The states at the Fermi level are averaged over about 0.1 eV.", "A label such as Sn1 counts that element's sites, in the structure's order.", "The formation energy is relative to fcc Sr (ferromagnetic in r²SCAN, unlike the real metal; the moments lower that metal by about 8 meV per Sr atom), hcp Zn and grey Sn.", "Our list of phases has no other structure of this formula, so none was compared.", "r²SCAN puts grey tin, the reference for Sn, about 0.1 eV per atom too far below white tin, the metal (against the real difference in Mehl et al., arXiv:2010.07168). So a metal's formation energy can be about 0.1 eV too high for each Sn atom, as our fit to measured intermetallics also finds, with a wide scatter. That changes its energy above the hull only where elemental Sn is a competing phase."], "values": {"formation_energy_eV_per_atom": -0.188, "energy_above_hull_meV_per_atom": 86, "cohesive_energy_eV_per_atom": 2.37, "band_gap_eV": 0.0, "states_at_fermi_level_per_eV_per_atom": 0.31, "unenhanced_sommerfeld_coefficient_mJ_per_K2_per_mol_of_atoms": 0.72, "density_g_per_cm3": 6.24, "volume_Å3_per_atom": 23.44, "magnetic_order": "none", "formation_energy_with_spin_orbit_eV_per_atom": -0.189, "band_gap_with_spin_orbit_eV": 0.0, "states_at_fermi_level_with_spin_orbit_per_eV_per_atom": 0.27, "dimensions_of_bonding": 3, "is_polar": false, "nearest_neighbours_Å": {"Zn–Sn": 2.72, "Sr–Zn": 3.6}, "neighbours": {"Sr": "8 Zn at 3.60 Å and 8 Sn at 3.69 Å [2 more Sn at 4.05 Å]", "Zn": "4 Sn (2 at 2.72 and 2 at 2.77 Å), 1 Zn at 2.73 Å and 2 Sr at 3.60 Å [4 more Zn at 3.40 Å]", "Sn1": "8 Zn at 2.77 Å [cube]", "Sn2": "4 Zn at 2.72 Å, 1 Sn at 2.83 Å and 4 Sr at 3.69 Å"}, "lowest_mixture_of_other_formulas": [{"formula": "SrZn2Sn2", "space_group": "P2_1/m", "share_of_atoms": 0.509, "formation_energy_eV_per_atom": -0.401, "structure_is_from": "the Materials Project"}, {"formula": "Sr4Zn51", "space_group": "R-3", "share_of_atoms": 0.32, "formation_energy_eV_per_atom": -0.219, "structure_is_from": "the Materials Project"}, {"formula": "Sn", "share_of_atoms": 0.172}], "energy_above_that_mixture_meV_per_atom": 86}, "structure": {"cell": {"a": 4.814, "c": 8.091}, "sites": [["Sr", "1a", 0, 0, 0], ["Zn", "4i", 0, 0.5, 0.3311], ["Sn", "1b", 0, 0, 0.5], ["Sn", "2h", 0.5, 0.5, 0.1747]], "relaxed_in": "r²SCAN", "before_relaxation": {"source": "a guess, made by putting other elements into a known structure and scaling its cell", "space_group": "P4/mmm", "cell": {"a": 4.746, "c": 8.371}, "sites": [["Sr", "1a", 0, 0, 0], ["Zn", "4i", 0, 0.5, 0.3248], ["Sn", "1b", 0, 0, 0.5], ["Sn", "2h", 0.5, 0.5, 0.159]]}}, "notes_on_the_results": {"notes": ["No lower state came from starting with parallel spins."]}, "run_times": {"relaxation_and_ground_state": ["The learned potential PET-MAD, first guess at the structure, which DFT may not use (8 atoms): 13 s on 4 vCPUs (AMD EPYC).", "r²SCAN single point, 5 runs (8 atoms): from 8 s (75 k-points, spin-polarised) to 12 s (486 k-points) on 4 vCPUs (AMD EPYC), summing to 47 s.", "r²SCAN relaxation (8 atoms, 192 k-points, 5 steps): 12 s on 4 vCPUs (AMD EPYC).", "r²SCAN relaxation (8 atoms, 486 k-points, 4 steps): 9 s on 16 vCPUs (AMD EPYC).", "r²SCAN single point with band energies (8 atoms, 256 k-points, bands at 126 k-points): 16 s on 4 vCPUs (AMD EPYC).", "r²SCAN single point with density of states (8 atoms, 108 k-points, 864-point k-mesh for the density of states): 15 s on 4 vCPUs (AMD EPYC).", "r²SCAN+SOC single point with density of states (8 atoms, 108 k-points, 864-point k-mesh for the density of states): 18 s on 16 vCPUs (AMD EPYC).", "Together these used 14 vCPU-minutes."]}}